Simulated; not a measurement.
{"material": "MnSi on 4H-SiC(0001)", "family": "contacts to silicon carbide", "design": {"semiconductor": "4H-SiC", "face": "(0001)", "contact": "MnSi"}, "method": "Our DFT code. The contact is strained by up to 7% to fit the semiconductor's face, in up to eight orientations. For each, the learned potential PET-MAD searches where the two crystals end and how their outer atoms lie. Cells are ranked by its interface energy plus its energy for straining 1 nm of the contact. The lowest four, of those within 0.4 J/m² of the lowest, are relaxed in r²SCAN with PAW at 480 eV. Each alternates semiconductor and contact, with no vacuum and two interfaces, which are searched separately. Unless the face is polar, its barrier is the mean of the two. The electrostatic potential in the semiconductor's middle places the bulk's HSE06 band edges against r²SCAN's Fermi level, and the result is the mean over the cells. A cell's k-mesh is shifted to leave out the zone's centre and its other high-symmetry points, so that r²SCAN's narrow gap holds the Fermi level back less. VASP supplied the edges' small steps from the k-mesh to the true extrema, and the valence edge's rise by spin–orbit coupling.", "check_against_measurements": {"summary": "This method failed its comparison with measurements on such contacts. Against 8 published barriers of cleanly laid or reacted contacts on bare 6H-SiC, it was 0.39 eV off (root mean square), and 0.18 eV too high on average. Seven more, on oxygen-covered 3C-SiC, were 0.71 eV too low. Over all 15, the difference between two contacts was 0.51 eV off, which is worse than the 0.41 eV of predicting none, and had the right sign in only 12 of 23 pairs that differ by 0.2 eV or more. Most compounds, and interface energies, are unchecked. The calculated gaps are 0.11 to 0.14 eV under the measured ones in Hara's thesis (Kyoto University). So these values are this method's, and aren't known to be a real contact's.", "properties": {}}, "no_result": "1 of its 1 cells gave no result, as their electrons didn't reach self-consistency, their distances or energies were impossible, or their runs were lost.", "run_times": ["structure search with the learned potential PET-MAD (108 atoms): 678 s on 16 vCPUs (AMD EPYC)."]}